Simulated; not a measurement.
{"formula": "Sr2MnGeSe5", "space_group": "Cmc2_1", "property": "Bader charges", "method": {"name": "r²SCAN+rVV10, with Bader's analysis of the density", "program": "our DFT code", "known_error": "In our tests on over 100 crystals, our DFT code's and VASP's mean charges of an element differed by 0.01 e in the median, and by about 0.3 e at most, in perchlorates, where our DFT code's match a calculation with all the electrons."}, "notes": ["Sites are numbered by element in the order of the structure's list, and are given only where an element's atoms differ by 0.05 e or more.", "A Bader charge is not an oxidation state: in a salt it's usually smaller, and in an alloy it also counts how the atoms share the space.", "Our own script averages the atoms' charges, and gives any maximum of the density on a bond between two like atoms of a non-metal or metalloid to those atoms.", "Electrons between the atoms, as in an electride, count as an atom's unless the density has a maximum there.", "The remaining notes are on the crystal's structure and ground state.", "r²SCAN+rVV10 can give a metal moments that are too large, or that the real one lacks, and can choose the wrong order."], "caution": "The crystal's structure or ground state is in some doubt; see the notes after the results.", "structure": {"cell": {"a": 3.966, "b": 19.097, "c": 12.239}, "sites": [["Sr", "4a", 0, 0.1235, 0], ["Sr", "4a", 0, 0.1274, 0.3701], ["Mn", "4a", 0, 0.2224, 0.7218], ["Ge", "4a", 0, 0.4357, 0.1269], ["Se", "4a", 0, 0.0368, 0.7388], ["Se", "4a", 0, 0.2914, 0.3593], ["Se", "4a", 0, 0.3184, 0.069], ["Se", "4a", 0, 0.3525, 0.6865], ["Se", "4a", 0, 0.4954, 0.9603]], "relaxed_in": "r²SCAN+rVV10", "starting_structure": "a calculated one from the Alexandria database"}, "values": {"mean_charges_e": {"Sr": 1.51, "Mn": 1.16, "Ge": 0.96, "Se": -1.03}, "charges_of_unlike_sites_e": {"Se1": -0.65, "Se2": -1.25, "Se3": -0.93, "Se4": -1.34, "Se5": -0.97}, "mean_basin_volumes_Å3": {"Sr": 19.1, "Mn": 13.6, "Ge": 15.9, "Se": 32.8}}, "ground_state": {"method": "r²SCAN+rVV10", "program": "our DFT code", "energy_above_hull_meV_per_atom": 41, "magnetic_order": "antiferromagnetic", "kind_of_order_is_decided_in_this_method": false}, "notes_on_the_results": {"notes": ["The remaining notes are on the crystal's structure and ground state.", "The magnetic order is undecided, since the lowest states are too close to rank with confidence.", "The ground state's bands, in r²SCAN+rVV10, touch or overlap only slightly, and that functional can close a real gap."]}, "run_times": {"this_property": ["Our DFT code, r²SCAN+rVV10 single point with Bader charges (36 atoms, 120 k-points, spin-polarised): 5.6 min on 16 vCPUs (AMD EPYC)."]}}